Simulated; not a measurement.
{"formula": "BiGe4Te5", "space_group": "Immm", "property": "surface energy and work function", "of": {"face": "(0 1 1)", "termination": "half a plane of Te, with Ge at 0.60 Å, Te at 1.15 Å and Ge at 1.73 Å beneath it as cut"}, "method": {"name": "r²SCAN+rVV10 on a slab", "program": "dft", "known_error": "In our r²SCAN tests, work functions were 0.2 eV too low on average and up to 0.7 (37 faces of 16 crystals), and five elements' mean surface energies within 21% of measurement; compounds' are untested."}, "notes": ["The surface stress is rough: in our test on one face of a metal, it went from 0.8 to 1.9 N/m with the mesh and the thickness.", "The cut leaves half of one plane on each side, and a face that ends in a whole plane can have very different values.", "The cut breaks 12.7 Ge–Te (3.01 to 3.09 Å) and 2.1 Bi–Te (3.01 Å) bonds per nm², for the two new faces together.", "The slab is bare and stoichiometric. A learned potential (PET-OMat) chose its cut and starting positions, from which r²SCAN+rVV10 relaxed it, with its middle held. A reconstruction may have been missed, and no other thickness was tried.", "The values leave out spin–orbit coupling."], "caution": "Some of these results are doubtful; see the notes after them.", "structure": {"cell": {"a": 4.155, "b": 6.024, "c": 22.008}, "sites": [["Bi", "2a", 0, 0, 0], ["Ge", "4i", 0, 0, 0.2031], ["Ge", "4i", 0, 0, 0.3963], ["Te", "2d", 0.5, 0, 0.5], ["Te", "4j", 0.5, 0, 0.1104], ["Te", "4j", 0.5, 0, 0.3028]], "relaxed_in": "r²SCAN+rVV10", "starting_structure": "a calculated one from the Alexandria database", "slab": {"atoms": 60, "thickness_A": 17.4, "surface_cell": {"a": 4.16, "b": 22.82, "gamma": 90.0}}}, "values": {"surface_energy_J_per_m2": 0.28, "work_function_eV": 4.51, "tensile_surface_stress_averaged_over_directions_N_per_m": 0.1, "outer_atoms_move_out_from_slab_middle_A": {"Te": 0.05}}, "ground_state": {"method": "r²SCAN+rVV10", "program": "dft", "energy_above_hull_meV_per_atom": 121, "magnetic_order": "none"}, "notes_on_the_results": {"notes": ["Relaxing forms new Bi–Ge bonds of 2.96 Å.", "It moves Ge atoms by up to 1.5 Å, so the values are of a face that has rearranged, and may no longer end as it was cut.", "Relaxed in a learned potential, the crystal itself gains a little by distorting, which may have lowered this surface energy by up to 0.02 J/m².", "The atoms of so soft a crystal can stay where the learned potential left them, with forces under the limit, so the outer atoms' moves are unsure.", "The remaining notes are on the crystal's structure and ground state.", "Spin–orbit coupling takes the ground state's density of states at the Fermi level from 0.37 to 0.21 per eV per atom."]}, "run_times": {"this_property": ["The learned potential PET-OMat, first guess at the structure, which DFT may not use (10 atoms): 9 s on 4 vCPUs (AMD EPYC).", "The learned potential PET-OMat, screening and relaxations of candidate slabs, 3 runs (at most 112 atoms): from 51 s (1 face) to 3.7 min (14 faces) on 16 vCPUs, summing to 5.8 min.", "r²SCAN+rVV10 relaxation in a fixed cell (60 atoms, 18 k-points, cell with vacuum, 6 steps): 8 s on one H100 GPU.", "r²SCAN+rVV10 relaxation in a fixed cell, 3 runs (cell with vacuum): from 21 s (10 atoms, 54 k-points, 6 steps) to 2.2 min (60 atoms, 18 k-points, 8 steps) on 16 vCPUs, summing to 3.1 min.", "r²SCAN+rVV10 single point, 7 runs: from 25 s (10 atoms, 117 k-points, cell with vacuum) to 4.2 min (60 atoms, 26 k-points, cell with vacuum) on 16 vCPUs, summing to 9.4 min.", "r²SCAN+rVV10 single point (20 atoms, 468 k-points): 4.4 min on 4 vCPUs (Intel Xeon 6975P-C).", "Together these used 5.2 vCPU-hours and 8 s of an H100.", "These runs were for 4 cuts of its faces together."]}}